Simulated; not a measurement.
{"formula": "HfTi2Rh", "space_group": "P4/mmm", "property": "plasma frequency and Fermi velocity", "method": {"name": "r²SCAN", "program": "The DFT code and BoltzTraP2 26.3.1", "known_error": "In our tests on 28 metals, its plasma frequencies missed the measured ones by 13% in the median and were mostly too high, most of all in the magnets Fe and FeSn, at 1.7 and 2.6 times the measured."}, "notes": ["BoltzTraP2 interpolated the bands from 276 irreducible k-points. The sums over the Fermi surface are at 300 K, without spin–orbit coupling. The plasma frequency is Drude's, unscreened. All electrons are taken to have one mean free path λ, which isn't calculated. Correlations that make electrons heavier are left out."], "structure": {"cell": {"a": 3.108, "c": 7.03}, "sites": [["Hf", "1a", 0, 0, 0], ["Ti", "2h", 0.5, 0.5, 0.281], ["Rh", "1b", 0, 0, 0.5]], "relaxed_in": "r²SCAN", "starting_structure": "a calculated one from the Alexandria database"}, "values": {"plasma_frequency_eV": 3.68, "rms_fermi_velocity_1e5_m_per_s": 2.76, "resistivity_times_mean_free_path_1e-16_ohm_m2": 11.0, "lowest_plasma_frequency_eV": 3.3, "highest_plasma_frequency_eV": 3.86, "resistivity_times_mean_free_path_along_best_axis_1e-16_ohm_m2": 10.3, "resistivity_times_mean_free_path_along_worst_axis_1e-16_ohm_m2": 12.6}, "ground_state": {"method": "r²SCAN", "program": "dft", "energy_above_hull_meV_per_atom": 85, "magnetic_order": "none"}, "notes_on_the_results": {"notes": ["The plasma frequency is 3.86 eV in the ab plane and 3.30 along c, with a root mean square of 3.68. On their own k-mesh, these sums have 1.15 states per eV and atom at the Fermi level.", "The resistivity times λ is 10.3 × 10⁻¹⁶ Ω m² in the ab plane and 12.6 along c, with a harmonic mean of 11.0."]}, "run_times": {"this_property": ["r²SCAN single point with band energies, 3 runs (4 atoms, 648 k-points): from 15 s (bands at 320 k-points) to 19 s (bands at 276 k-points) on 4 vCPUs (Intel Xeon), summing to 51 s.", "BoltzTraP2, band interpolation and Boltzmann transport, 2 runs (4 atoms, 6 bands): 4 s (115 irreducible k-points) and 4 s (276 irreducible k-points) on 4 vCPUs (Intel Xeon).", "Together these used 3.9 vCPU-minutes."]}}